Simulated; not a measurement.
{"formula": "BaSrAuAs", "space_group": "F-43m", "property": "electronic permittivity and Born charges", "method": {"name": "HSE06 perturbation theory, with the ions held, on the structure from r²SCAN+rVV10", "program": "dft", "known_error": "In our tests of HSE06 on 19 crystals without moments, the electronic permittivity was typically 2% from the measured one, and at worst 35% too low."}, "notes": ["The indices and the reflectance, at normal incidence, hold well below the gap and above the vibrations, and the polarisability is by Clausius and Mossotti's relation.", "The structure's stability wasn't tested in HSE06.", "The values leave out spin–orbit coupling."], "caution": "Some of these results are doubtful; see the notes after them.", "structure": {"cell": {"a": 7.752}, "sites": [["Ba", "4a", 0, 0, 0], ["Sr", "4b", 0.5, 0.5, 0.5], ["Au", "4c", 0.25, 0.25, 0.25], ["As", "4d", 0.75, 0.75, 0.75]], "relaxed_in": "r²SCAN+rVV10", "starting_structure": "a calculated one from the Alexandria database"}, "values": {"electronic_permittivity": 16.2, "refractive_index": 4.02, "principal_refractive_indices": [4.024, 4.024, 4.024], "birefringence": 0.0, "reflectance_below_the_gap": 0.362, "electronic_polarisability_Å3_per_formula_unit": 23.2, "electronic_permittivity_tensor": [[16.2, 0, 0], [0, 16.2, 0], [0, 0, 16.2]], "born_charges_e": [{"site": "Ba", "mean": 2.72}, {"site": "Sr", "mean": 2.72}, {"site": "Au", "mean": -0.69}, {"site": "As", "mean": -4.74}]}, "ground_state": {"method": "r²SCAN+rVV10", "program": "dft", "energy_above_hull_meV_per_atom": 44, "magnetic_order": "none"}, "notes_on_the_results": {"notes": ["Where the gap without exact exchange is narrow or closed, as it is here, HSE06's electronic permittivity can be far off.", "The remaining notes are on the crystal's structure and ground state.", "At its size, the gap in r²SCAN+rVV10 is typically 20 to 40% too narrow, by our tests, and can be under half the real one."]}, "run_times": {"this_property": ["HSE06 single point (4 atoms, 4×4×4 k-mesh): 10 s on 16 vCPUs (Intel Xeon).", "HSE06 DFPT permittivity and Born charges with their ground state (4 atoms, 4×4×4 k-mesh, 12×12×12 k-mesh for the field's response in a reduced basis, 14×14×14 k-mesh for the sum of the electric susceptibility, 3×3×3 k-mesh for the exact exchange in that response): 3.0 min on 16 vCPUs (Intel Xeon).", "Together these used 50 vCPU-minutes."]}}